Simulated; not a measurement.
{"formula": "Y7Ga2Te2", "space_group": "Imm2", "property": "a calculation that gave no result", "of": {"calculation": "a search for hops in a learned potential", "settings": {"ion": "Y", "by": "vacancy"}}, "method": {"name": "a search for hops in a learned potential, for the crystal as relaxed in r²SCAN", "program": "UPET 0.3.1, and the DFT code"}, "notes": ["The remaining notes are on the crystal's structure and ground state.", "r²SCAN can give a metal moments that are too large, or that the real one lacks, and can choose the wrong order."], "structure": {"cell": {"a": 4.27, "b": 15.118, "c": 9.541}, "sites": [["Y", "2a", 0, 0, 0], ["Y", "4d", 0, 0.131, 0.4027], ["Y", "4d", 0, 0.3181, 0.614], ["Y", "4d", 0, 0.3535, 0.2439], ["Ga", "4d", 0, 0.2333, 0.9182], ["Te", "2a", 0, 0, 0.6586], ["Te", "2b", 0, 0.5, 0.7634]], "relaxed_in": "r²SCAN", "starting_structure": "a calculated one from the Alexandria database"}, "ground_state": {"method": "r²SCAN", "program": "dft", "energy_above_hull_meV_per_atom": 1, "magnetic_order": "antiferromagnetic"}, "notes_on_the_results": {"notes": ["No barrier is given for Y by vacancies, since the lowest path that was found between Y's own sites needs a hop of 3.57 Å, while Ga's lie 2.94 Å from them, so that a cycle of jumps through those, which isn't tried, may be lower. So DFT had no sound path to calculate. The search ran in the learned potential PET-OMat, in a supercell of 88 atoms that repeats every 12.8 Å, with the crystal's lattice held. The vacancy and its saddles were then relaxed again in a cell of 264 atoms (19.1 Å), whose energies are given. The vacancy is lowest at Y3. It is 0.03 eV higher at Y2, 0.06 eV higher at Y1 and 0.52 eV higher at Y4. Energies are counted from the vacancy's lowest form. The vacancy's lowest hops are one from Y3 to Y2, of 3.47 Å in the bc plane, with its saddle at 0.72 eV; one from Y3 to Y2, of 3.57 Å, at 0.74 eV; one from Y3 to Y1, of 3.65 Å, at 0.93 eV; one from Y3 to Y4, of 3.58 Å, at 0.97 eV; one from Y3 to Y4, of 3.57 Å in the bc plane, at 1.02 eV. Of 15 candidate hops, 6 were followed to a saddle. As the potential relaxes them, without DFT, the hops that it followed to a saddle cross the crystal in the ac plane at 0.74 eV, which fails a check and may be far off. That figure doesn't count as a value. Every barrier, place, length and energy here, but the perfect crystal's, comes from structures that the learned potential relaxed and DFT didn't. Within one search, any second potential only recalculates the energies, with no atom moved, and its figures aren't given here."]}, "run_times": {"this_calculation": ["The learned potential PET-OMat, relaxations and nudged elastic bands for a vacancy's hops, then single points of the smaller cell in MACE-MPA-0 (87 atoms, at least 6 paths, minima and saddles relaxed again with 263 atoms): 4.0 min on 16 vCPUs (AMD EPYC)."]}}